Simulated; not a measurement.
{"formula": "Rb2NaBiBr6", "space_group": "P2_1/c", "property": "band gap", "method": {"name": "HSE06, without phonons or spin–orbit coupling, but for the values that name the coupling", "program": "dft", "known_error": "In our tests on 56 compounds of Tl, Pb or Bi, HSE06 without spin–orbit coupling missed the measured gap by 0.5 eV on average, and was usually too wide."}, "notes": ["The change that spin–orbit coupling makes to the gap is from HSE06 made self-consistent with it.", "In our tests on 16 gaps under 4 eV, HSE06 with the coupling was 0.2 eV narrower than measured on average, and it can be 1 eV narrower in an ionic crystal.", "Coordinates of k are in the reciprocal axes of the conventional cell."], "caution": "The crystal's structure or ground state is in some doubt; see the notes after the results.", "values": {"band_gap_eV": 4.09, "gap_type": "indirect", "valence_top_at": "Γ", "conduction_bottom_at": "zone-boundary point k = (0.5, 0, 0)", "least_direct_gap_eV": 4.25, "least_direct_gap_at": "zone-boundary point k = (0.5, 0, 0)", "band_gap_with_spin_orbit_eV": 3.2, "gap_type_with_spin_orbit": "direct, or nearly so", "least_direct_gap_with_spin_orbit_eV": 3.2}, "structure": {"cell": {"a": 7.598, "b": 8.121, "c": 13.428, "beta": 123.96}, "sites": [["Rb", "4e", 0.2207, 0.0811, 0.7501], ["Na", "2a", 0, 0, 0], ["Bi", "2d", 0.5, 0, 0.5], ["Br", "4e", 0.145, 0.19, 0.4554], ["Br", "4e", 0.2726, 0.6986, 0.4579], ["Br", "4e", 0.3408, 0.012, 0.251]], "relaxed_in": "r²SCAN+rVV10", "starting_structure": "a calculated one from the Alexandria database"}, "ground_state": {"method": "r²SCAN+rVV10", "program": "dft", "energy_above_hull_meV_per_atom": 7, "band_gap_eV": 3.66, "band_gap_with_spin_orbit_eV": 2.78, "magnetic_order": "none"}, "notes_on_the_results": {"notes": ["The remaining notes are on the crystal's structure and ground state.", "Learned potentials relaxed some other structures of this formula and put them higher, and DFT didn't calculate them, so one may still be lower."]}, "run_times": {"this_property": ["HSE06 single point with band energies, 2 runs (20 atoms, 8 k-points): 19 s (bands at 2 k-points) and 53 s (bands at 6 k-points) on 16 vCPUs (Intel Xeon).", "HSE06+SOC single point with band energies (20 atoms, 8 k-points, bands at 2 k-points): 2.5 min on 32 vCPUs (Intel Xeon).", "Together these used 98 vCPU-minutes."]}}